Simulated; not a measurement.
{"formula": "LiRaH3", "space_group": "Pm-3m", "property": "electric field gradients and quadrupole couplings", "method": {"name": "r²SCAN", "program": "dft", "known_error": "In our tests on 74 crystals, 83 quadrupole couplings of various elements lay typically 10% from the measured ones, and within 25% four times in five, though small ones can be far off."}, "notes": ["The gradients are for atoms at rest. Vzz is the tensor's principal value of largest size. A coupling is the size of eQVzz/h, for the isotope's tabulated quadrupole moment Q (Stone, IAEA, INDC(NDS)-0833, 2021).", "Our tests had no ²H.", "The values leave out spin–orbit coupling.", "The remaining notes are on the crystal's structure and ground state.", "Nearly all the compounds of Ra from which the hull is built are copies of like elements' compounds, so a missing competing phase is likelier than usual.", "The gap in r²SCAN is typically 20 to 30% too narrow, by our tests."], "values": {"sites": {"Li": {"Vzz_1e21_V_per_m2": 0.0}, "Ra": {"Vzz_1e21_V_per_m2": 0.0}, "H": {"Vzz_1e21_V_per_m2": 0.074, "asymmetry": 0.0, "Vzz_axis": "along ⟨100⟩ (towards a neighbouring Li)", "isotope": "2H", "quadrupole_coupling_size_MHz": 0.0051, "highest_NQR_line_MHz": 0.0038}}}, "structure": {"cell": {"a": 4.114}, "sites": [["Li", "1a", 0, 0, 0], ["Ra", "1b", 0.5, 0.5, 0.5], ["H", "3d", 0.5, 0, 0]], "relaxed_in": "r²SCAN", "starting_structure": "a calculated one, made by putting other elements into a structure from the Materials Project or the Crystallography Open Database, with its cell estimated from like compounds, by learned potentials and a fit to DFT's volumes"}, "ground_state": {"method": "r²SCAN", "program": "dft", "energy_above_hull_meV_per_atom": 0, "magnetic_order": "none"}, "notes_on_the_results": {"notes": ["Among the atoms of H, Vzz lies along 3 different directions."]}, "run_times": {"this_property": ["r²SCAN single point with electric field gradients (5 atoms, 9×9×9 k-mesh): 3 s on 4 vCPUs (Intel Xeon)."]}}